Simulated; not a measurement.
{"fragment": "RuO(OH)", "formula": "RuHO2", "face": "Ru(10-11)", "about": "Part of a network of reactions for the thermal atomic layer deposition of Ru on itself. The slab was cut from the crystal at rev-vdW-DF2's lattice (a = 2.711, c = 4.276 Å), and is 6.5 Å thick, with its lowest 50% of atoms held. In rev-vdW-DF2 its surface energy is 10% above that of the lowest face that was tried, (0001). In rev-vdW-DF2's tests of this slab with Cl, CO and an adatom, a finer k-mesh than the energies' moved an energy of adsorption by up to 0.02 eV (1.0%), a wider cell (where the site was the same) by 0.008 eV (0.4%), and more held layers by 0.09 eV (4.8%), where the percentages are of those energies' mean size.", "method": "Plane-wave PAW DFT. rev-vdW-DF2 made the structures and vibrations, from starts that learned potentials proposed, and r²SCAN+rVV10, optB88-vdW and RPBE are single points on those structures. optB88-vdW is close kin to rev-vdW-DF2, so their agreement shows little, and RPBE has no dispersion, so it binds large fragments too weakly. A star marks what is adsorbed. Each fragment is alone in its cell on a clean face, where a film that grows is crowded and rough. Energies are electronic, with no zero-point energy unless they say so. The slab is Ru56, with its lowest 28 atoms held, in a cell of 0.93 nm² by 22.5 Å, with a dipole correction. Its k-mesh is 2×2 shifted for structures and 3×3 for energies, which are extrapolated from a Gaussian smearing of 0.2 eV. Each energy had a search for lower electronic states. rev-vdW-DF2's also tested for a magnet, and the other methods have spin only where it found one. Free molecules and solids were relaxed in rev-vdW-DF2 too, in cells and meshes of their own, and each method has one cutoff for them and the slab. Atoms count as bonded within 1.22 times the sum of their covalent radii plus 0.1 Å, and hollows of different stacking aren't told apart. Wavenumbers are with the slab held still, so by the reduced mass the stretch of a bond to one of its atoms is too low, by up to about half where that atom is much the lighter.", "search": "The learned potential PET-MAD relaxed 112 starts, which were made by docking it at random sites. It then tried 64 changes to the lowest. Another learned potential relaxed 144 more starts. DFT relaxed 5 of the proposed structures.", "known_errors": ["Against 9 binding energies of H, O and small molecules on Ru, Rh and Ir, derived from measurements, the mean absolute error was 0.33 eV (29% of the mean size) in rev-vdW-DF2, 0.49 (43%) in r²SCAN+rVV10, 0.33 (29%) in optB88-vdW and 0.29 (25%) in RPBE. In rev-vdW-DF2, all of them were too strong. RPBE's error is mostly that of NH₃ and two alkanes, which it binds too weakly or not at all. In rev-vdW-DF2, 7 differences between them of over 0.2 eV (0.61 on average) were 25% off, and 100% had the right sign. So rev-vdW-DF2 missed our pass mark (0.2 eV and 25%, with differences under 50% off and 85% right in sign). Trends between faces are barely tested. No measured case had a halogen, a precursor or a large ligand, or was on Mo or a compound.", "In all 26 whole reactions that were checked against tabulated enthalpies (of metal halides, carbonyls and RuO₄), all four methods put the way from the gaseous precursor to the film too far uphill, by a mean 1.6 to 1.9 eV a molecule (47% to 57% of the mean size). Their spread doesn't show this error, and how it's shared among the steps is unknown.", "A random 75 early fragments were searched again, about three times as hard and from another seed. In rev-vdW-DF2 that found a state over 0.1 eV lower (3% of a mean formation energy) in 6 of them, by at most 0.8 eV. The larger ones among them had had about 50 to 65 starts on PET-MAD, where later ones have 112."], "first_starts_that_became_something_else_on_PET-MAD": {"RuO* + OH*": 4, "Ru(OH)* + O*": 4, "Ru* + OH* + O*": 2, "RuO2* + H*": 1}, "formation_energy_eV": {"reaction": "Ru(solid) + 2 H2O(g) → RuO(OH)* + 1.5 H2(g)", "rev-vdW-DF2": -0.55, "r²SCAN+rVV10": -0.68, "optB88-vdW": -0.7, "RPBE": 0.2, "range": "0.90 eV, 169% of their mean size (0.15 eV without RPBE)", "signs": "differ, but only by RPBE's"}, "in_rev-vdW-DF2": {"bonded": "Ru to 4 Ru; O to 1 Ru; O to 2 Ru", "bonds_to_the_slab_Å": {"Ru1–Ru(s)": [2.45, 2.46, 2.66, 2.67], "O2–Ru(s)": [2.15], "O4–Ru(s)": [2.03, 2.03]}, "own_bonds_Å": {"Ru1–O2": 2.07, "O2–H3": 0.98, "Ru1–O4": 1.96}, "bader_charge_e": -0.87, "bader_charges_e": {"Ru1": 0.49, "O2": -1.05, "H3": 0.55, "O4": -0.86}, "work_function_eV": {"clean": 5.2, "with_it": 4.88}, "d_band_centre_of_the_bonded_atoms_when_clean_eV": -1.38, "largest_move_of_a_slab_atom_Å": 0.15, "wavenumbers_cm-1": "107 136 180 199 305 340 394 416 537 562 817 3583", "poses_and_their_eV_above_it_on_the_structures_mesh": [["Ru to 4 Ru; O to 1 Ru; O to 2 Ru", 0.0], ["Ru to 4 Ru; O to 1 Ru; O to 2 Ru", 0.08], ["Ru to 4 Ru; O to 2 Ru", 0.33], ["Ru to 4 Ru; O to 3 Ru", 0.54]], "structure_Å": "Ru1 0.00 0.00 1.51; O2 2.02 0.03 1.99; H3 2.27 -0.79 2.46; O4 -1.95 0.02 1.65; Ru(s) 0.81 1.47 -0.28; Ru(s) 0.81 -1.46 -0.28; Ru(s) -1.84 1.38 0.15; Ru(s) -1.84 -1.35 0.15; Ru(s) 3.02 0.01 0.09"}, "run_times": ["a search for a fragment's poses with the learned potential PET-MAD (60 atoms): 389 s on 16 vCPUs (Intel Xeon).", "relaxations with a learned potential, and not DFT (60 atoms): 19 s on one shared H100.", "rev-vdW-DF2 relaxation of a slab, 6 runs (56 to 60 atoms): 27 to 417 s each on 16 vCPUs (AMD EPYC, Intel Xeon).", "rev-vdW-DF2 single point on a slab, with a search for lower electronic states, 3 runs (56 to 60 atoms): 19 to 218 s each on 16 vCPUs (AMD EPYC).", "r²SCAN+rVV10 single point on a slab, with a search for lower electronic states, 2 runs (56 to 60 atoms): 131 to 134 s each on 16 vCPUs (AMD EPYC).", "optB88-vdW single point on a slab, with a search for lower electronic states, 2 runs (56 to 60 atoms): 42 to 45 s each on 16 vCPUs (AMD EPYC).", "RPBE single point on a slab, with a search for lower electronic states, 2 runs (56 to 60 atoms): 31 to 65 s each on 16 vCPUs (AMD EPYC, Intel Xeon).", "rev-vdW-DF2 force constants of an adsorbate by finite differences in the DFT code (60 atoms): 567 s on 16 vCPUs (Intel Xeon)."]}